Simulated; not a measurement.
{"formula": "CsPbBr3", "space_group": "Pnma", "property": "relaxed structure and ground state", "method": {"name": "BLYP", "program": "dft", "in_general": "The crystal is relaxed with density functional theory in a plane-wave PAW code, using BLYP, a GGA functional, with spin. DFT starts from a learned potential's guess (PET-MAD or PET-OMat) where that lies near the starting structure, and from the starting structure too where the guess goes far. A few collinear magnetic orders are tried wherever a moment survives, and the relaxation keeps the starting symmetry unless such an order lowers it. All this is at 0 K, for perfectly ordered crystals, without zero-point energy, spin–orbit coupling, a Hubbard U or long-range dispersion forces.", "caveats": ["Spin–orbit coupling, which is left out, may narrow this gap. In our tests on 186 insulators with lead, pooled over methods from PBE and r²SCAN to hybrids and G₀W₀, it took 0.3 eV off the gap in the median, and up to 1.4."]}, "structure": {"cell": {"a": 8.704, "b": 12.128, "c": 8.481}, "sites": [["Cs", "4c", 0.0542, 0.25, 0.4851], ["Pb", "4a", 0, 0, 0], ["Br", "4c", 0.482, 0.25, 0.5776], ["Br", "8d", 0.2098, 0.5399, 0.7078]], "relaxed_in": "BLYP", "starting_structure": "a measured one from the Crystallography Open Database", "before_relaxation": {"space_group": "Pnma", "cell": {"a": 8.244, "b": 11.735, "c": 8.198}, "sites": [["Cs", "4c", 0.031, 0.25, 0.493], ["Pb", "4a", 0, 0, 0], ["Br", "4c", 0.4963, 0.25, 0.5455], ["Br", "8d", 0.2065, 0.5239, 0.7061]]}}, "values": {"volume_Å3_per_atom": 44.76, "density_g_per_cm3": 4.3, "formation_energy_eV_per_atom": -1.4, "band_gap_eV": 2.29, "least_direct_gap_eV": 2.29, "magnetic_order": "none"}, "measured": ["Measured at an unlisted temperature: a = 8.244 Å, b = 11.735 Å and c = 8.198 Å (Stoumpos et al., Crystal Growth & Design, 2013; COD 4510745). The relaxed volume is 12.9% larger. In the measured cell, the relaxed fractional coordinates put every atom within 0.29 Å of its measured place."], "notes_on_the_results": {"notes": ["Relaxed CsPbBr₃: space group Pnma, 20 atoms in the primitive cell, 44.76 Å³ per atom, 4.30 g/cm³", "Neighbours: Cs has 8 Br at 3.76 to 4.21 Å [1 more Br at 4.81 Å]. Pb has 6 Br (2 at 3.11 and 4 at 3.12 Å) [PbBr₆ octahedron]. Br1 has 2 Pb at 3.11 Å (155° apart) and 2 Cs at 3.76 and 3.81 Å. Br2 has 2 Pb at 3.12 Å (154° apart) and 3 Cs (1 at 3.80, 1 at 4.03 and 1 at 4.21 Å).", "DFT ends in this structure both from the starting structure and from a learned potential's guess.", "Formation energy: −1.400 eV per atom, from bcc Cs (space group Im-3m), fcc Pb (space group Fm-3m) and solid Br₂ (space group Cmce).", "Magnetism: no moments survive from a start with parallel spins.", "Band gap (BLYP): 2.29 eV, direct, at Γ. Spin–orbit coupling, which is left out, may narrow this gap. In our tests on 186 insulators with lead, pooled over methods from PBE and r²SCAN to hybrids and G₀W₀, it took 0.3 eV off the gap in the median, and up to 1.4."]}, "run_times": {"this_calculation": ["BLYP single point, 2 runs (20 atoms, 18 k-points, spin-polarised): 63 s each on 4 vCPUs (Intel Xeon).", "BLYP relaxation, 3 runs (20 atoms): from 26 s (8 k-points, 4 steps) to 88 s (18 k-points, 11 steps) on 4 vCPUs (AMD EPYC), summing to 2.5 min.", "BLYP relaxation (20 atoms, 54 k-points, 2 steps): 13 s on 16 vCPUs (AMD EPYC).", "BLYP single point with band energies (20 atoms, 18 k-points, bands at 47 k-points): 24 s on 16 vCPUs (Intel Xeon).", "BLYP single point with band energies (20 atoms, 18 k-points, bands at 4 k-points): 10 s on 4 vCPUs (AMD EPYC).", "Together these used 29 vCPU-minutes."]}}